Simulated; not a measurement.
{"formula": "TiMoCo6", "space_group": "Pmm2", "property": "magnetocrystalline anisotropy and orbital moments", "method": {"name": "r²SCAN with spin–orbit coupling, in the projected form, by second variation, summed by tetrahedra, without the spins' canting", "program": "dft", "known_error": "On 20 ferromagnetic metals in our tests, given their measured structures and orders, it had the measured easy direction for 16 and the anisotropy constant within a factor of two for 10, but another order can reverse its sign. r²SCAN has no unique form for spins that can tilt. On 60 random magnets with small cells, in the DFT code but with smearing, older PAW data and coarser k-meshes, the spin–orbit part in its multicollinear form, which we trust less, differed from the projected form's by a median of 21%, and had the other sign for 6."}, "notes": ["The anisotropy is for 0 K, and includes the dipolar energy. We haven't tested the orbital moments against measurements.", "The remaining notes are on the crystal's structure and ground state.", "r²SCAN puts the magnetic metals Cr, Fe and Co too low in energy beside many of their compounds, so one that has been made can seem unstable, most of all where that element is among its competing phases.", "r²SCAN can give a metal moments that are too large, or that the real one lacks, and can choose the wrong order."], "values": {"anisotropy_constant_MJ_per_m3": 0.71, "anisotropy_energy_meV_per_magnetic_atom": 0.07, "easy_axis": "a", "hard_axis": "c", "direction_is_clear_of_the_k_point_error": true, "orbital_moments_μB": {"spins along a": {"Mo": 0.002, "Co1": 0.07, "Co2": 0.074, "Co3": 0.074, "Co4": 0.072}, "spins along b": {"Mo": 0.002, "Co1": 0.059, "Co2": 0.047, "Co3": 0.077, "Co4": 0.073}}}, "structure": {"cell": {"a": 4.141, "b": 4.978, "c": 4.611}, "sites": [["Ti", "1a", 0, 0, 0], ["Mo", "1d", 0.5, 0.5, 0.2426], ["Co", "1b", 0, 0.5, 0.9368], ["Co", "1c", 0.5, 0, 0.3056], ["Co", "2g", 0, 0.2599, 0.473], ["Co", "2h", 0.5, 0.2395, 0.7679]], "relaxed_in": "r²SCAN", "starting_structure": "a calculated one, made by putting other elements into a structure from the Materials Project or the Crystallography Open Database and relaxing it with the learned potential PET-OMat"}, "ground_state": {"method": "r²SCAN", "program": "dft", "energy_above_hull_meV_per_atom": 95, "magnetic_order": "antiferromagnetic"}, "notes_on_the_results": {"notes": ["In the calculated order, spins are parallel out to 2.59 Å, and opposed in all of the Co1–Co3 pairs at 2.75 Å and in all of the Co2–Co4 pairs at 2.75 Å. An element's sites are numbered as they come in the structure. The real crystal's pattern can be another.", "Spin–orbit coupling is added to the collinear state by second variation. In r²SCAN the spin moments within atomic spheres are Ti ±0.11, Mo ±0.11, Co1 ±1.46, Co2 ±1.39, Co3 ±1.73, Co4 ±1.70 μB.", "The easiest direction is a. Spins along b cost 0.070 meV per magnetic atom more, and along c, the hardest, 0.153. The barrier between the first two is K = 0.71 MJ/m³, to within about 0.05 from the k-points and how they are summed.", "In meV per magnetic atom, the energy along b less that along a is made of +0.057 from spin–orbit coupling in second variation with smearing, +0.010 from removing the smearing and +0.003 from the dipolar fields between the atoms (without a sample's shape). Half the change in each element's spin–orbit energy is Ti +0.002, Mo +0.005, Co +0.049. That splits what two elements cause together equally between them, and would add up to the first part if second order were exact.", "Orbital moments are means over a site's atoms, projected on orthogonalised (Löwdin) atomic orbitals, in second variation, and positive where parallel to the atom's spin.", "The dipolar part is summed over the spin density of the run without spin–orbit coupling. It leaves out each atom's field on itself, taking an atom to be all the points that lie nearest to it.", "In its projected form, r²SCAN sees the spin density only along the direction that is being tested, so a tilt of the spins away from that direction has no exchange field. Symmetry lets the spins cant when they lie along some of these directions. The projected form leaves out the energy of that canting, which can exceed the whole anisotropy, and reverse its sign.", "The finest k-mesh has 1,728 points. The directions' energies are summed on it by tetrahedra, which have no smearing but converge more slowly with the k-mesh. The density, the spin and orbital moments and the elements' shares have a Gaussian smearing of 0.1 eV. The PAW data and the cutoff, of 561 eV, are the defaults of the DFT code."]}, "run_times": {"this_property": ["r²SCAN single point (16 atoms, 216 k-points, spin-polarised): 41 s on 8 vCPUs (Intel Xeon).", "NumPy and SciPy, dipolar sum over the spin density: 5 s on 8 vCPUs (Intel Xeon).", "r²SCAN single point with force-theorem magnetic anisotropy, continued from the converged state (16 atoms, 216 k-points, 1,728-point k-mesh for the non-self-consistent bands, spin-polarised): 12 min on 8 vCPUs (Intel Xeon).", "Together these used 1.7 vCPU-hours."]}}